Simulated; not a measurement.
{"material": "amorphous SiO₂/largely crystalline HfO₂ with an oxide layer of 50% Nb and 50% Tb", "family": "dipole layers between amorphous silica and largely crystalline hafnia", "design": {"dopant": "Nb", "codopant": "Tb", "share": 50}, "added_cations_1e14_per_cm2": {"Nb": 3.63, "Tb": 3.63}, "method": "Learned potentials made this structure. NEP89 quenched the two films, and PET-MAD relaxed them, and then, with every mass set to 25 u, melted the middle of the stack at 5000 K, held it at 3200 K for 4.5 ps, cooled it to 1400 K in 9 ps and then to 100 K, and relaxed it. r²SCAN in our DFT code at 500 eV (PAW, Γ point, dipole correction) then relaxed it for up to 12 steps, towards 0.12 eV/Å. Atoms tagged 0 stayed where the potentials put them, and those tagged 2 moved as one body. The undoped stacks' and crystalline oxides' values were calculated beforehand in our DFT code, with the same PAW files. A threshold shift is the vacuum step of a blank, which is the same stack with a layer of HfO₂, less this stack's. The learned potential is poor for open 4f shells, so it melted Y in place of Tb, and only the DFT relaxation tells the two apart. There Tb is trivalent, with its 4f electrons held in the core, so their levels are left out of the gap.", "check_against_measurements": "This method missed its check: for six elements, differences between mean shifts were 0.32 V off, where 0.25 was allowed and predicting no change gives 0.44. That supports a large change's direction, and not its size. The other quantities are unchecked. No measured shift was compared for Nb. No measured shift was compared for Tb.", "limits": "There is no silicon channel, gate metal or fixed charge, and the layer was put at the interface by hand. The potentials have no explicit long-range electrostatics. PET-MAD's energies favour large dipoles more than r²SCAN's do, so it probably exaggerates differences between layers. The slab's free faces can set its gap. The melt's height is fixed by an assumed volume for each oxide, which the added thickness mostly repeats.", "note": "This is one small glass. Its step scatters from glass to glass by 0.6 to 1.2 V, depending on the layer, so only the mean of many is a prediction. A state's shares are as our DFT code divides it among the atoms, and another division would give other shares.", "caution": "Some of these results are doubtful; see the notes after them.", "zero_of_the_shifts": "The blank only adds HfO₂ to HfO₂, which should shift nothing, yet its vacuum step lies 0.26 ± 0.05 V from that of the stack with no layer, for an unknown cause. So the zero of these shifts is unsure by about that much, and those from the blank were mostly more negative than the measured ones. This layer's mean shift is negative from the blank and positive from the stack with no layer, so the calculation doesn't show which way it moves a threshold.", "threshold_shift_of_all_cells_V": {"mean": -0.138, "standard_error": 0.072, "cells": 128, "mean_from_the_stack_with_no_layer": 0.127}, "r2SCAN": {"vacuum_step_hafnia_less_silica_eV": -1.409, "slab_gap_eV": 3.337, "highest_filled_state_shares": {"O": 0.95, "Si": 0.0, "Hf": 0.02, "Nb": 0.02, "Tb": 0.01}, "lowest_empty_state_shares": {"O": 0.34, "Si": 0.0, "Hf": 0.07, "Nb": 0.59, "Tb": 0.0}, "threshold_shift_V": 0.641, "largest_force_left_eV_per_angstrom": 0.248, "dopants": {"Nb": {"effective_coordination_number": 4.95, "oxygen_bond_angstrom": 1.95, "share_of_its_oxygens_on_Si": 0.1, "share_of_its_oxygens_on_Hf": 0.76}, "Tb": {"effective_coordination_number": 6.17, "oxygen_bond_angstrom": 2.313, "share_of_its_oxygens_on_Si": 0.3, "share_of_its_oxygens_on_Hf": 0.7}}, "Si_O_Si_bridges": 44, "oxygens_on_one_Si": 8, "O_O_bonds": 0}, "structure_from_the_learned_potentials": {"cell_angstrom": [10.5, 10.5, 30.0], "elements": "O Si Si O O Si Si O O Si O O O O O O Si Si O O O O O Si O O O O O Si O O Si Si Si O O O O O Si O Si O O Si O Si O O O O O O Si Si Si O Si O Si O O O O O Si Si Si O O O O O Hf O O O O O Hf O Hf O Hf O O O O Hf O O O O O Hf O Hf Hf O Hf O O Hf Hf O O O O Hf O O Hf O O Hf Hf O Hf Hf O Hf Hf O O O Hf O O O O Hf O Hf O O Hf Hf O O O O O O Nb Nb Nb Tb O O O O O Tb O O O O O Tb O O Nb O O O Tb O", "tags": "100010010110110111110011000011111010011100101100100110011100101100100111222212212121221211222221122221211212112212211212111111212112211222111111111111111111111111111111", "positions_angstrom": [[1.699, 5.301, 10.175], [0.858, 0.258, 6.807], [0.683, 7.931, 6.459], [0.767, 7.976, 8.089], [9.589, 6.727, 11.456], [5.648, 7.048, 6.713], [1.409, 3.101, 6.872], [3.973, 0.554, 14.966], [6.904, 7.275, 5.661], [1.184, 3.016, 12.874], [2.882, 2.979, 12.917], [8.52, 2.298, 8.334], [5.223, 2.415, 12.126], [6.285, 10.467, 11.963], [2.857, 6.079, 8.179], [7.379, 1.116, 17.159], [5.197, 6.34, 11.47], [6.292, 1.468, 11.342], [7.773, 8.317, 11.052], [2.804, 7.408, 16.09], [10.346, 3.455, 6.614], [1.143, 9.414, 5.925], [0.999, 2.911, 11.189], [10.324, 8.175, 11.772], [4.306, 6.373, 6.058], [8.108, 4.556, 7.113], [7.948, 8.412, 7.746], [8.141, 2.042, 5.861], [0.313, 7.014, 14.962], [7.397, 2.464, 9.522], [1.337, 9.502, 14.762], [3.452, 3.402, 10.371], [4.033, 3.525, 11.881], [8.178, 8.204, 6.125], [6.316, 9.021, 11.223], [1.36, 10.481, 8.33], [1.685, 6.778, 5.931], [4.591, 4.369, 14.814], [6.05, 9.363, 9.66], [4.171, 6.512, 10.242], [8.206, 0.493, 6.415], [6.148, 6.028, 7.862], [0.576, 8.361, 13.998], [6.993, 0.261, 7.51], [0.494, 1.821, 13.846], [8.272, 10.324, 16.812], [1.627, 2.932, 8.459], [8.802, 3.104, 6.938], [10.382, 9.195, 10.443], [5.395, 8.51, 7.443], [6.852, 3.969, 9.364], [8.57, 1.422, 20.442], [4.571, 5.035, 12.224], [9.749, 0.4, 6.929], [2.838, 5.842, 6.585], [1.87, 3.65, 9.99], [8.113, 6.742, 10.784], [5.349, 7.928, 11.957], [6.639, 9.308, 8.178], [1.596, 1.596, 6.239], [10.104, 1.753, 15.256], [2.412, 4.269, 6.299], [2.149, 8.164, 9.907], [6.034, 1.546, 9.7], [9.667, 7.594, 5.936], [8.064, 9.692, 5.42], [2.641, 6.603, 9.684], [0.899, 9.18, 9.18], [7.376, 5.182, 8.43], [8.347, 6.144, 9.295], [9.371, 0.334, 15.672], [0.566, 4.376, 13.401], [4.665, 6.703, 22.769], [4.335, 8.452, 24.58], [3.186, 10.203, 24.154], [7.144, 4.953, 24.533], [3.312, 4.901, 20.762], [9.588, 8.456, 24.577], [7.186, 10.206, 22.574], [2.539, 2.936, 15.422], [0.523, 1.453, 23.047], [8.877, 10.039, 18.387], [5.779, 4.952, 23.055], [0.473, 8.358, 17.239], [3.189, 3.202, 24.151], [1.892, 4.958, 24.53], [0.923, 3.349, 18.878], [7.192, 6.697, 22.572], [6.31, 7.274, 18.839], [7.046, 7.033, 16.864], [4.662, 3.203, 22.761], [4.661, 10.206, 22.769], [9.914, 6.706, 22.764], [1.89, 1.453, 24.52], [9.587, 4.958, 24.58], [2.191, 10.215, 20.452], [6.032, 8.476, 20.976], [8.442, 6.703, 24.157], [5.778, 1.455, 23.058], [9.585, 1.449, 24.575], [8.441, 3.204, 24.162], [3.51, 3.32, 18.841], [1.937, 3.207, 22.567], [2.184, 3.149, 20.492], [9.994, 4.967, 19.105], [7.193, 3.204, 22.576], [5.574, 5.196, 17.405], [9.913, 3.207, 22.772], [3.404, 1.332, 20.325], [10.152, 8.48, 19.136], [9.907, 10.203, 22.759], [7.146, 8.453, 24.526], [7.547, 6.793, 20.444], [1.937, 10.2, 22.566], [1.942, 6.702, 22.567], [7.474, 3.158, 20.421], [4.23, 5.805, 16.015], [4.332, 1.458, 24.579], [4.785, 4.863, 19.246], [3.189, 6.702, 24.155], [10.462, 5.192, 16.909], [7.345, 10.311, 20.44], [2.242, 6.63, 20.519], [3.401, 8.466, 20.855], [8.859, 6.734, 18.746], [3.819, 6.742, 19.072], [0.528, 4.957, 23.052], [2.876, 1.263, 17.603], [1.894, 8.455, 24.524], [0.832, 10.176, 19.051], [0.769, 4.959, 20.876], [8.441, 10.202, 24.156], [7.143, 1.457, 24.534], [4.721, 1.483, 18.692], [8.574, 8.582, 20.558], [4.334, 4.949, 24.574], [0.527, 8.457, 23.049], [5.775, 8.454, 23.055], [5.847, 10.168, 19.038], [6.103, 1.456, 20.95], [8.711, 3.414, 18.647], [0.985, 6.604, 18.902], [6.069, 5.077, 20.796], [0.826, 8.35, 20.87], [1.186, 6.705, 16.795], [2.176, 2.991, 17.136], [4.744, 8.451, 19.443], [10.077, 1.497, 18.848], [8.578, 4.994, 20.627], [6.374, 2.328, 14.666], [9.054, 2.988, 15.29], [1.242, 7.849, 12.544], [6.8, 5.94, 11.337], [7.116, 3.237, 16.6], [5.449, 7.373, 15.865], [3.478, 9.542, 18.569], [4.95, 2.403, 16.802], [7.802, 2.15, 11.107], [7.781, 5.482, 15.905], [9.622, 5.061, 14.8], [0.894, 1.498, 20.908], [7.778, 8.836, 16.431], [4.596, 2.313, 14.899], [2.596, 5.055, 17.087], [0.477, 1.993, 16.676], [6.045, 3.105, 19.0], [2.748, 9.817, 16.246], [9.684, 8.796, 13.164]]}, "structure_after_r2SCAN": {"cell_angstrom": [10.5, 10.5, 30.0], "elements": "O Si Si O O Si Si O O Si O O O O O O Si Si O O O O O Si O O O O O Si O O Si Si Si O O O O O Si O Si O O Si O Si O O O O O O Si Si Si O Si O Si O O O O O Si Si Si O O O O O Hf O O O O O Hf O Hf O Hf O O O O Hf O O O O O Hf O Hf Hf O Hf O O Hf Hf O O O O Hf O O Hf O O Hf Hf O Hf Hf O Hf Hf O O O Hf O O O O Hf O Hf O O Hf Hf O O O O O O Nb Nb Nb Tb O O O O O Tb O O O O O Tb O O Nb O O O Tb O", "tags": "100010010110110111110011000011111010011100101100100110011100101100100111222212212121221211222221122221211212112212211212111111212112211222111111111111111111111111111111", "positions_angstrom": [[1.834, 5.326, 10.201], [0.858, 0.258, 6.807], [0.683, 7.931, 6.459], [0.767, 7.976, 8.089], [9.664, 6.833, 11.496], [5.648, 7.048, 6.713], [1.409, 3.101, 6.872], [4.489, 1.096, 14.942], [6.904, 7.275, 5.661], [1.388, 3.211, 12.721], [3.046, 3.092, 12.77], [8.52, 2.298, 8.334], [5.399, 2.546, 12.157], [6.358, 10.514, 11.988], [2.857, 6.079, 8.179], [7.693, 1.701, 17.231], [5.261, 6.431, 11.386], [6.405, 1.505, 11.369], [7.842, 8.379, 11.076], [3.511, 7.998, 15.897], [10.346, 3.455, 6.614], [1.143, 9.414, 5.925], [1.119, 2.947, 11.099], [10.437, 8.272, 11.78], [4.306, 6.373, 6.058], [8.108, 4.556, 7.113], [7.948, 8.412, 7.746], [8.141, 2.042, 5.861], [1.049, 7.438, 14.862], [7.433, 2.481, 9.529], [1.839, 9.949, 14.442], [3.59, 3.401, 10.224], [4.163, 3.591, 11.725], [8.178, 8.204, 6.125], [6.379, 9.068, 11.24], [1.36, 10.481, 8.33], [1.685, 6.778, 5.931], [5.443, 4.838, 14.548], [6.092, 9.374, 9.676], [4.258, 6.655, 10.152], [8.206, 0.493, 6.415], [6.148, 6.028, 7.862], [1.052, 8.741, 13.833], [6.993, 0.261, 7.51], [0.782, 2.113, 13.783], [8.667, 10.938, 16.876], [1.627, 2.932, 8.459], [8.802, 3.104, 6.938], [10.382, 9.243, 10.428], [5.395, 8.51, 7.443], [6.852, 3.969, 9.364], [9.372, 2.018, 20.316], [4.615, 5.109, 12.07], [9.749, 0.4, 6.929], [2.838, 5.842, 6.585], [1.984, 3.686, 9.921], [8.197, 6.808, 10.766], [5.399, 7.982, 11.966], [6.639, 9.308, 8.178], [1.596, 1.596, 6.239], [10.685, 2.18, 15.304], [2.412, 4.269, 6.299], [2.177, 8.205, 9.861], [6.078, 1.562, 9.75], [9.667, 7.594, 5.936], [8.064, 9.692, 5.42], [2.702, 6.658, 9.666], [0.899, 9.18, 9.18], [7.376, 5.182, 8.43], [8.394, 6.143, 9.29], [9.772, 0.91, 15.768], [0.887, 4.651, 13.135], [5.5, 7.308, 22.555], [5.17, 9.058, 24.366], [4.021, 10.808, 23.94], [7.979, 5.558, 24.32], [4.144, 5.501, 20.583], [10.423, 9.061, 24.364], [8.022, 10.811, 22.361], [3.198, 3.578, 15.232], [1.358, 2.058, 22.834], [9.465, 10.69, 18.347], [6.614, 5.557, 22.842], [1.184, 8.943, 17.026], [4.024, 3.808, 23.938], [2.727, 5.563, 24.316], [1.82, 3.908, 18.617], [8.027, 7.302, 22.359], [7.017, 7.736, 18.66], [7.61, 7.554, 16.622], [5.498, 3.808, 22.547], [5.496, 10.811, 22.556], [10.749, 7.312, 22.551], [2.725, 2.058, 24.306], [10.422, 5.563, 24.367], [3.0, 10.797, 20.21], [6.864, 9.029, 20.772], [9.278, 7.308, 23.944], [6.612, 2.06, 22.845], [10.42, 2.054, 24.362], [9.276, 3.809, 23.949], [4.401, 3.919, 18.714], [2.772, 3.812, 22.354], [3.052, 3.713, 20.288], [10.81, 5.544, 18.924], [8.028, 3.809, 22.362], [6.228, 5.833, 17.113], [10.748, 3.812, 22.558], [4.24, 1.896, 20.159], [10.917, 9.049, 18.969], [10.742, 10.808, 22.545], [7.981, 9.058, 24.312], [8.344, 7.379, 20.243], [2.772, 10.805, 22.353], [2.776, 7.308, 22.354], [8.307, 3.77, 20.206], [4.91, 6.316, 15.658], [5.167, 2.063, 24.366], [5.596, 5.528, 19.064], [4.024, 7.307, 23.942], [11.256, 5.728, 16.812], [8.153, 10.893, 20.23], [3.035, 7.208, 20.325], [4.234, 9.06, 20.74], [9.669, 7.315, 18.595], [4.54, 7.32, 18.88], [1.363, 5.562, 22.839], [3.7, 1.787, 17.578], [2.729, 9.06, 24.311], [1.588, 10.726, 18.812], [1.603, 5.536, 20.653], [9.276, 10.808, 23.942], [7.978, 2.062, 24.321], [5.664, 2.12, 18.526], [9.386, 9.164, 20.395], [5.169, 5.554, 24.361], [1.362, 9.062, 22.836], [6.61, 9.059, 22.842], [6.521, 10.695, 18.938], [6.89, 2.105, 20.634], [9.575, 3.971, 18.514], [1.766, 7.227, 18.719], [6.882, 5.674, 20.617], [1.646, 8.947, 20.656], [1.967, 7.262, 16.661], [3.124, 3.508, 16.988], [5.483, 9.02, 19.28], [10.904, 2.086, 18.701], [9.397, 5.589, 20.456], [7.013, 2.611, 14.602], [9.772, 3.51, 15.484], [1.468, 8.064, 12.357], [6.848, 6.024, 11.256], [7.676, 3.899, 16.374], [6.17, 7.822, 15.417], [4.111, 9.972, 18.414], [5.425, 3.126, 16.605], [7.901, 2.175, 11.094], [8.486, 6.031, 15.746], [10.356, 5.528, 14.76], [1.721, 2.087, 20.673], [8.149, 9.473, 16.501], [5.229, 2.763, 14.676], [3.388, 5.623, 16.885], [1.36, 2.177, 16.481], [6.914, 3.838, 18.712], [3.002, 10.492, 16.212], [9.985, 8.956, 13.217]]}, "notes_on_the_results": {"known_limit": "Where our DFT code holds a lanthanide's 4f shell in the core, it uses pslibrary's PAW files with an added f projector. That projector was set by agreement with VASP, so a repeat in VASP isn't wholly independent. "}, "run_times": ["melt and quench of 2 cells with the learned potential PET-MAD, 64 runs (168 atoms): 2,110 to 5,756 s each on 4 vCPUs (AMD EPYC, Intel Xeon).", "r²SCAN relaxation in our DFT code, 128 runs (168 atoms): 141 to 1,227 s each on 16 vCPUs (AMD EPYC, Intel Xeon).", "HSE06 single point in our DFT code, 4 runs (168 atoms): 643 to 1,823 s each on 16 vCPUs (AMD EPYC, Intel Xeon)."]}